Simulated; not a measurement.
{"formula": "Y2CoIrAl4", "space_group": "Amm2", "property": "Mössbauer parameters", "of": {"nucleus": "193Ir"}, "method": {"name": "r²SCAN", "program": "dft", "known_error": "These runs use's own PAW data, which differ from the ground state's."}, "notes": ["Spin–orbit coupling is left out, which can move the gradients at and beside Ir. In our tests it moved some heavy elements' by next to nothing, and Bi's in Bi₂Se₃ by over half.", "The remaining notes are on the crystal's structure and ground state.", "r²SCAN puts the magnetic metals Cr, Fe and Co too low in energy beside many of their compounds, so one that has been made can seem unstable, most of all where that element is among its competing phases."], "structure": {"cell": {"a": 7.063, "b": 4.081, "c": 10.21}, "sites": [["Y", "2a", 0, 0, 0], ["Y", "2b", 0.5, 0, 0.1218], ["Co", "2a", 0, 0, 0.273], ["Ir", "2b", 0.5, 0, 0.8427], ["Al", "4c", 0.1857, 0, 0.72], ["Al", "4c", 0.2966, 0, 0.3953]], "relaxed_in": "r²SCAN", "starting_structure": "a calculated one from the Open Quantum Materials Database"}, "values": {"sites": {"Ir": {"isomer_shift_mm_per_s": 1.33, "quadrupole_splitting_mm_per_s": 1.09, "Vzz_1e21_V_per_m2": 7.04, "asymmetry": 0.17, "Vzz_axis": "along c (towards a neighbouring Y)"}}}, "ground_state": {"method": "r²SCAN", "program": "dft", "energy_above_hull_meV_per_atom": 53, "magnetic_order": "none"}, "notes_on_the_results": {"notes": ["The parameters are for atoms at rest. Velocities are for the γ ray of 73 keV. The splitting has the sign of eQVzz, for the ground level's tabulated quadrupole moment Q of +751 mb (Stone, IAEA, INDC(NDS)-0833, 2021).", "By Löwdin's projections in the DFT code, Ir's d orbitals hold 8.22 electrons, and dxy + dx²−y² − (dxz + dyz)/2 − dz² is −0.02, with z along the axis of Vzz. These counts move charge from anions to cations, so they compare only between sites with like neighbours, and to about 0.03 electron. A positive imbalance makes Vzz more positive, but uneven p orbitals, which aren't counted, often outweigh it.", "The isomer shift is against Ir metal, from the density at the nucleus by a straight line that is fitted to the measured shifts of 7 sites. So few sites make the known error itself unsure, and five of them are complex ions, which we calculated in salts of our own choice."]}, "run_times": {"this_property": ["r²SCAN single point with electric field gradients (8 atoms, 2,560 k-points): 98 s on 4 vCPUs (Intel Xeon).", "r²SCAN single point with electric field gradients on a coarser k-mesh as a check (8 atoms, 1,344 k-points): 75 s on 4 vCPUs (Intel Xeon).", "r²SCAN single point (8 atoms, 600 k-points): 36 s on 4 vCPUs (AMD EPYC).", "Together these used 14 vCPU-minutes."]}}